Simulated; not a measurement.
{"formula": "MgAs4", "space_group": "P4_12_12", "property": "point defect", "of": {"defect": "P on As's site", "site": ["As", "8b", 0.0205, 0.9007, 0.1251]}, "method": {"name": "HSE06 supercell at one k-point, with the atoms held where r²SCAN left them after a search in PBEsol, and corrected for its size", "program": "VASP 6.6.1, with our DFT code for the band gap and the permittivities, and pydefect 0.10.1 for the correction"}, "notes": ["VASP then ran HSE06 on one of the defect's structures and on the perfect cell, with the atoms held. Those are the states that were stable in r²SCAN or might become so, and the hybrid hasn't tested any other charge. The valence-band top is the perfect cell's highest level, moved by r²SCAN's step from its k-point to the true top, and the gap of 1.5 eV is HSE06's by our DFT code.", "An electron that might trap itself beside it wasn't sought. Only the nearest neighbours are listed, so longer bonds may be left out.", "The remaining notes are on the crystal's structure and ground state.", "The gap in r²SCAN is typically 20 to 30% too narrow, by our tests."], "values": {"host_band_gap_eV": 1.47, "stable_charges": [0], "transition_levels": []}, "structure": {"cell": {"a": 5.435, "c": 15.895}, "sites": [["Mg", "4a", 0.1974, 0.1974, 0], ["As", "8b", 0.0205, 0.9007, 0.1251], ["As", "8b", 0.0692, 0.676, 0.7975]], "relaxed_in": "r²SCAN", "starting_structure": "a measured one from the Crystallography Open Database"}, "ground_state": {"method": "r²SCAN", "program": "our DFT code", "energy_above_hull_meV_per_atom": 0, "magnetic_order": "none"}, "notes_on_the_results": {"notes": ["Charges from +2 to −2 were calculated, in a supercell of 80 atoms whose images lie 10.9 Å apart. There, at one mean-value k-point, away from Γ, VASP relaxed 16 defect structures with PBEsol, and then, with r²SCAN, the best at each charge that the defect held. A relaxation stops, often at its first step in the second functional, once it is predicted to gain under 4 meV more in the first or 8 meV in the second, and that gain is counted. One that runs out of steps may have up to 50 meV left. The size correction (after Kumagai and Oba) uses a static permittivity of 12.5 to 15.4 by axis. Of two sites it is on the one that is lowest at a charge of 0, by 0.01 eV in PBEsol. Its other charges were started only there, and on another site its levels may differ.", "The defect is neutral at every Fermi level, with no level found in the gap. No positive state was found to be stable in the gap. No negative state was found to be stable in the gap.", "Counting from the valence-band top, the study from r²SCAN's energies, in the same gap, has no level in the gap.", "At a charge of 0, it has 2 As at 2.32 Å and 2 Mg at 2.69 Å, where As had 2 As at 2.43 Å and 2 Mg at 2.74 Å."], "on_the_method": {"known_error": "This sort of defect wasn't checked systematically, but donors' levels deeper than 0.1 eV were 0.3 eV from measured ones on average, and anion vacancies' 0.5 eV."}}, "run_times": {"this_property": ["Our DFT code, r²SCAN single point (20 atoms, 18 k-points): 17 s on 4 vCPUs (Intel Xeon).", "Our DFT code, HSE06 single point with band energies (20 atoms, 36 k-points, bands at 3 k-points): 4.5 min on 16 vCPUs (Intel Xeon).", "Our DFT code, r²SCAN single point with band energies (20 atoms, 36 k-points, bands at 4 k-points): 36 s on 4 vCPUs (Intel Xeon).", "Our DFT code, r²SCAN DFPT Γ-point phonons, permittivity and Born charges with their ground state (20 atoms, 50 k-points, further k-points of its own for the field's response): 3.2 min on 16 vCPUs (AMD EPYC).", "pydefect, finite-size charge corrections, 12 runs: 2 to 3 s each on 4 vCPUs (AMD EPYC), summing to 28 s.", "Its runs, timed or not, include those on the perfect crystal, and the semilocal search for the defect's structures."]}}